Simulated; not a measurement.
{"formula": "LaCu2GaAl", "space_group": "I-4m2", "property": "Bader charges", "method": {"name": "r²SCAN, with Bader's analysis of the density", "program": "our DFT code", "known_error": "In our tests on over 100 crystals, our DFT code's and VASP's mean charges of an element differed by 0.01 e in the median, and by about 0.3 e at most, in perchlorates, where our DFT code's match a calculation with all the electrons."}, "notes": ["A Bader charge is not an oxidation state: in a salt it's usually smaller, and in an alloy it also counts how the atoms share the space.", "Our own script averages the atoms' charges, and gives any maximum of the density on a bond between two like atoms of a non-metal or metalloid to those atoms.", "Electrons between the atoms, as in an electride, count as an atom's unless the density has a maximum there."], "values": {"mean_charges_e": {"La": 1.53, "Cu": -1.12, "Ga": -0.31, "Al": 1.02}, "mean_basin_volumes_Å3": {"La": 21.9, "Cu": 19.8, "Ga": 18.5, "Al": 12.2}}, "structure": {"cell": {"a": 4.136, "c": 10.777}, "sites": [["La", "2a", 0, 0, 0], ["Cu", "4e", 0, 0, 0.3822], ["Ga", "2c", 0, 0.5, 0.25], ["Al", "2d", 0, 0.5, 0.75]], "relaxed_in": "r²SCAN", "starting_structure": "a calculated one from the Alexandria database"}, "ground_state": {"method": "r²SCAN", "program": "our DFT code", "energy_above_hull_meV_per_atom": 64, "magnetic_order": "none"}, "run_times": {"this_property": ["Our DFT code, r²SCAN single point with Bader charges (5 atoms, 972 k-points): 25 s on 4 vCPUs (AMD EPYC)."]}}